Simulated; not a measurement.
{"material": "amorphous Si₅₈B₄₂ oxide", "family": "silicate glasses and oxynitrides", "design": {"base": "Si", "second": "B", "second_percent": 42, "third": null, "third_percent": 0, "fourth": null, "fourth_percent": 0, "nitrogen": 0}, "nominal_atomic_percent": {"B": 15.05, "O": 64.16, "Si": 20.79}, "method": "One cell of this glass, which learned potentials quenched from the melt and DFT then relaxed. One cell's values scatter about the glass's. Springs kept the hot anions from pairing. So fast a quench leaves more disorder than a real glass has, and the composition may really crystallise or unmix. VASP then calculated the cells in r²SCAN+rVV10 at one k-point, without spin. A cell counts as relaxed if no force is over 0.15 eV/Å. A learned potential proposes how the ions follow a strain or a field, and directions in which it slides are pinned. That can leave one cell's modulus a fifth too high. The moduli are Voigt's averages, an upper bound. Neighbours are counted within 1.32 times the cation's usual distance to its three nearest anions, and their means are over the cations. The mean bond length averages each kind of bond's median. The formation energy is from the elements' crystals and molecules, whose runs had their own cutoff and k-meshes, with no correction. The electrons' responses are plain r²SCAN's. The spectrum is of independent electrons on a finer mesh, with the empty bands raised by HSE06's shift. Tauc's line is fitted where α is 30,000 to 200,000 per cm, and no gap is given where it ends well below the cells' lowest transitions. The index is at 633 nm, from ε∞ in a finite field, with that spectrum's dispersion.", "check_against_measurements": {"summary": "Against measurements on dense films and bulk glasses of oxides and oxynitrides, this method's mean error, and its root-mean-square error in a change, were: density 1% low and 5% (45 cases); Young's modulus 18% low and 21% (29 cases); index 1% high and 3% (34 cases); dielectric constant κ 3% low and 37% (76 cases); Tauc gap 13% low and 23% (31 cases, and 1 with no value). Over amorphous materials of all sorts, they were 1% high and 2% for 50 bond lengths, and 1% high and 13% for 53 coordination numbers. No formation energy or thermal conductivity was compared.", "properties": {"density": {"bar": "met", "least_change_taken_as_resolved": "12%"}, "Young's modulus": {"bar": "missed, with an error in a change of 21% (23% among films), against a bar of 11% and 64% for predicting no change", "least_change_taken_as_resolved": "26%"}, "refractive index": {"bar": "missed, with an error in a change of 4.1% among films, against a bar of 3.5% and 19% for predicting no change", "least_change_taken_as_resolved": "7%"}, "dielectric constant κ": {"bar": "missed, with an error in a change of 37% (45% among films), against a bar of 15% and 90% for predicting no change", "least_change_taken_as_resolved": "57%"}, "Tauc gap": {"bar": "missed, with an error in a change of 23%, against a bar of 9% and 39% for predicting no change", "least_change_taken_as_resolved": "26%"}, "mean bond length": {"bar": "missed, with an error in a change of 2.7% among films, against a bar of 2% and 22% for predicting no change", "least_change_taken_as_resolved": "4%"}, "mean coordination number": {"bar": "missed, with an error in a change of 13% (15% among films), against a bar of 10% and 69% for predicting no change", "least_change_taken_as_resolved": "17%"}}}, "atoms_in_the_cell": {"B": 14, "O": 63, "Si": 21}, "density_g_per_cm3": 2.172, "youngs_modulus_gpa": 44.864, "mean_coordination": 3.6, "mean_bond_length_angstrom": 1.535, "formation_energy_ev_per_atom": -2.823, "static_dielectric_constant": 3.8, "refractive_index": 1.477, "tauc_gap_ev": 8.423, "bulk_modulus_gpa": 27.091, "shear_modulus_gpa": 18.327, "electronic_dielectric_constant": 2.159, "hse06_gap_between_levels_at_gamma_ev": 7.381, "failures": [], "structure_from_the_learned_potential": {"cubic_cell_side_angstrom": 11.0, "positions_angstrom": {"B": [[2.804, 3.105, 9.979], [6.137, 10.625, 7.066], [8.346, 10.297, 1.088], [0.258, 8.754, 0.413], [5.694, 3.757, 6.054], [4.838, 1.722, 3.26], [9.053, 8.724, 10.519], [2.209, 5.261, 8.835], [4.83, 9.272, 10.09], [9.742, 4.717, 5.024], [10.427, 10.61, 7.102], [8.218, 1.411, 10.827], [1.13, 6.864, 10.288], [6.262, 7.173, 2.888]], "O": [[9.459, 3.391, 4.858], [5.693, 6.031, 3.419], [0.494, 0.314, 6.615], [10.158, 8.415, 4.167], [2.903, 0.278, 0.688], [6.944, 3.766, 5.501], [10.373, 9.059, 10.43], [5.229, 1.504, 0.093], [8.139, 7.771, 5.859], [1.706, 0.155, 3.031], [8.476, 8.045, 9.503], [8.455, 10.215, 4.89], [4.127, 8.531, 10.983], [7.758, 1.543, 4.281], [4.378, 10.492, 9.653], [6.698, 6.929, 7.938], [5.566, 8.059, 2.138], [10.975, 4.113, 0.317], [9.6, 0.138, 8.056], [0.711, 2.386, 2.072], [2.866, 1.428, 6.472], [8.34, 8.996, 0.681], [10.141, 0.694, 3.396], [8.259, 1.881, 9.545], [2.234, 6.219, 9.808], [5.12, 0.155, 6.331], [1.506, 5.462, 7.681], [1.26, 7.222, 3.256], [8.462, 2.131, 6.872], [5.243, 2.737, 6.861], [7.651, 2.108, 0.856], [5.43, 7.286, 5.618], [4.379, 0.522, 2.801], [7.969, 10.669, 2.34], [1.328, 7.969, 0.065], [6.642, 6.461, 10.617], [7.896, 5.216, 1.765], [8.716, 0.175, 0.092], [10.858, 6.381, 10.108], [3.25, 9.216, 2.347], [2.816, 4.057, 9.013], [5.539, 2.59, 2.465], [6.0, 8.826, 9.598], [4.855, 4.779, 5.781], [2.467, 3.349, 0.29], [1.046, 2.027, 4.659], [0.087, 9.113, 1.728], [6.389, 9.315, 6.925], [4.568, 2.083, 4.538], [10.526, 5.131, 6.06], [0.809, 2.943, 7.032], [8.617, 4.841, 10.335], [3.256, 6.051, 4.289], [10.182, 9.348, 6.627], [1.691, 4.781, 2.374], [7.591, 7.403, 3.084], [9.205, 5.603, 4.158], [3.159, 1.849, 9.578], [6.108, 4.046, 0.28], [9.956, 6.835, 2.056], [6.894, 0.362, 7.928], [3.353, 6.667, 1.717], [10.402, 4.257, 8.648]], "Si": [[3.048, 10.801, 2.23], [4.411, 1.576, 6.081], [6.097, 2.563, 0.942], [4.066, 8.095, 1.522], [1.216, 3.686, 1.27], [7.318, 5.127, 0.248], [0.299, 4.434, 7.308], [8.308, 1.108, 8.111], [6.661, 7.795, 6.55], [3.905, 0.771, 10.518], [8.605, 0.286, 3.689], [1.296, 1.662, 6.21], [8.649, 6.215, 2.783], [4.805, 6.034, 4.777], [10.206, 4.89, 10.117], [6.938, 7.526, 9.431], [2.396, 6.144, 2.914], [9.232, 8.883, 5.399], [10.894, 7.925, 2.833], [8.124, 2.665, 5.393], [0.621, 1.323, 3.279]]}}, "structure_relaxed_by_dft": {"cubic_cell_side_angstrom": 11.018, "positions_angstrom": {"B": [[2.809, 3.109, 9.993], [6.142, 10.631, 7.087], [8.364, 10.312, 1.101], [0.257, 8.779, 0.419], [5.696, 3.763, 6.071], [4.849, 1.726, 3.276], [9.067, 8.743, 10.534], [2.215, 5.278, 8.844], [4.848, 9.288, 10.095], [9.748, 4.726, 5.038], [10.444, 10.629, 7.124], [8.233, 1.414, 10.852], [1.136, 6.887, 10.309], [6.278, 7.178, 2.887]], "O": [[9.465, 3.396, 4.884], [5.712, 6.03, 3.419], [0.486, 0.332, 6.643], [10.184, 8.421, 4.178], [2.924, 0.277, 0.683], [6.956, 3.765, 5.535], [10.39, 9.08, 10.448], [5.249, 1.506, 0.103], [8.16, 7.782, 5.86], [1.698, 0.16, 3.013], [8.489, 8.062, 9.515], [8.488, 10.232, 4.903], [4.153, 8.555, 11.001], [7.764, 1.542, 4.294], [4.405, 10.517, 9.665], [6.721, 6.937, 7.936], [5.571, 8.064, 2.146], [10.981, 4.116, 0.321], [9.608, 0.125, 8.081], [0.694, 2.399, 2.086], [2.863, 1.443, 6.48], [8.349, 9.014, 0.678], [10.149, 0.695, 3.399], [8.262, 1.876, 9.564], [2.235, 6.248, 9.808], [5.121, 0.165, 6.37], [1.514, 5.47, 7.683], [1.259, 7.226, 3.245], [8.467, 2.102, 6.882], [5.239, 2.75, 6.888], [7.667, 2.114, 0.869], [5.452, 7.282, 5.618], [4.367, 0.536, 2.814], [7.981, 10.68, 2.354], [1.332, 7.995, 0.072], [6.657, 6.472, 10.62], [7.905, 5.234, 1.757], [8.737, 0.18, 0.107], [10.88, 6.392, 10.156], [3.263, 9.236, 2.348], [2.818, 4.071, 9.037], [5.553, 2.593, 2.474], [6.008, 8.829, 9.586], [4.858, 4.777, 5.765], [2.449, 3.332, 0.287], [1.037, 2.018, 4.667], [0.078, 9.133, 1.738], [6.39, 9.323, 6.91], [4.599, 2.079, 4.563], [10.524, 5.148, 6.081], [0.797, 2.96, 7.032], [8.629, 4.848, 10.349], [3.27, 6.065, 4.271], [10.205, 9.366, 6.633], [1.703, 4.786, 2.363], [7.607, 7.409, 3.089], [9.224, 5.599, 4.149], [3.188, 1.857, 9.591], [6.122, 4.05, 0.279], [9.971, 6.85, 2.055], [6.908, 0.332, 7.962], [3.354, 6.686, 1.701], [10.432, 4.279, 8.67]], "Si": [[3.05, 10.822, 2.229], [4.413, 1.584, 6.107], [6.111, 2.571, 0.951], [4.075, 8.113, 1.519], [1.207, 3.688, 1.269], [7.327, 5.139, 0.241], [0.295, 4.452, 7.319], [8.315, 1.093, 8.133], [6.679, 7.804, 6.548], [3.928, 0.776, 10.531], [8.614, 0.287, 3.701], [1.289, 1.671, 6.223], [8.667, 6.222, 2.781], [4.816, 6.039, 4.771], [10.22, 4.904, 10.14], [6.952, 7.535, 9.432], [2.402, 6.154, 2.899], [9.257, 8.894, 5.409], [10.909, 7.938, 2.836], [8.131, 2.662, 5.41], [0.612, 1.324, 3.282]]}}, "run_times": ["melt and quench on the learned potential PET-MAD-S 1.6, 6 runs (98 to 103 atoms): 3,128 to 8,775 s each on 4 vCPUs (AMD EPYC, Intel Xeon).", "r²SCAN+rVV10 relaxation in VASP, 6 runs (98 to 103 atoms): 278 to 1,478 s each on 16 vCPUs (AMD EPYC, Intel Xeon).", "r²SCAN response to a field in VASP, 4 runs (98 to 103 atoms): 693 to 1,328 s each on 16 vCPUs (AMD EPYC, Intel Xeon).", "r²SCAN response to a field in VASP (again, by damped steps, as the Born charges had missed their sum rule), 3 runs (98 to 103 atoms): 1,365 to 3,135 s each on 16 vCPUs (AMD EPYC).", "r²SCAN+rVV10 force constants in VASP, 4 runs (98 to 103 atoms): 321 to 475 s each on 16 vCPUs (AMD EPYC, Intel Xeon).", "r²SCAN+rVV10 elastic constants in VASP, 6 runs (98 to 103 atoms): 625 to 2,068 s each on 16 vCPUs (AMD EPYC, Intel Xeon).", "HSE06 levels in VASP, 4 runs (98 to 103 atoms): 84 to 130 s each on 16 vCPUs (AMD EPYC).", "r²SCAN optical spectrum in VASP, 4 runs (98 to 103 atoms): 345 to 433 s each on 16 vCPUs (AMD EPYC, Intel Xeon)."]}